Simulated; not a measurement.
{"material": "P-62m Pd₂Si(11-21) on P6₃/mmc Cr₂AlC(0001)", "family": "joints between two conductors", "design": {"substrate": "Cr2AlC", "film": "Pd2Si", "fit": 1}, "method": "One abrupt interface between two stoichiometric slabs in vacuum, at 0 K, with the film strained to the substrate. Indices are on the axes of each space group's standard setting. Each crystal was relaxed beforehand in r²SCAN+rVV10 in VASP. The learned potential PET-MAD ranked its faces and endings, and with D3 chose the arrangement, and but for magnetic metals and some other magnets set the film's thinning and inner displacements and each slab's far face, which DFT holds as they are. r²SCAN+rVV10 in our DFT code (PAW, 480 eV, dipole correction) relaxed up to 6 Å on each side of the interface, and the same atoms of each slab alone, for up to three pairs of endings. The values are those of the pair with the highest work of separation less the cost of its two cuts, which is the potential's less what the bare slabs gain in DFT.", "check_against_measurements": {"summary": "The works were compared with published values for 30 pairs. The 6 pairs of solid elements, whose values rest on estimated surface energies, were 0.27 J/m² off (root mean square), but the 24 of a metal on a carbide, nitride or boride, mostly measured as liquid drops and then raised by 28% (the median by which the solid metals' calculated surface energies exceed their liquids' measured surface tensions), were 1.3 J/m² too high on average, and their differences hardly beat predicting none (1.15 against 1.26 J/m²). The work functions of 41 faces, nearly all of elements, were 0.31 eV off, and 0.11 eV too low on average. Works between other compounds, and the distance, are unchecked. About a fifth of the library was added after this comparison: most of its magnets, ordered alloys and semimetals, every crystal of over 24 atoms, and those with Pr, Nd or a noble gas.", "properties": {"work of separation": {"bar": "missed, with an error in a change of 1.18 J/m², against a bar of 0.45 and 1.44 for predicting no change", "least_change_taken_as_resolved": "1.45 J/m²"}, "contact potential": {"bar": "missed, with an error in a change of 0.41 eV, against a bar of 0.30 and 0.82 for predicting no change", "least_change_taken_as_resolved": "0.45 eV"}}}, "warnings": ["Cr₂AlC is taken to have no magnetic order, and so has no spin here, whether or not r²SCAN would give it a moment.", "Nothing tests how far the two crystals would react in time, or whether this interface could be grown. Other faces, endings or oxygen contents can give very different values."], "substrate": {"formula": "Cr2AlC", "space_group": "P6_3/mmc", "lattice_lengths_A": [2.824, 2.824, 12.603], "face": "(0001)", "cells_in_the_ending": 1, "outer_planes_before_relaxing": "Cr, C at 1.1 Å, Cr at 2.1 Å", "on_the_relaxed_bare_face": "each element's outermost atom lies at a depth of 0.0 Å for Cr, 1.0 Å for C and 4.2 Å for Al", "bare_work_function_eV": 4.71}, "film": {"formula": "Pd2Si", "space_group": "P-62m", "lattice_lengths_A": [6.466, 6.466, 3.492], "face": "(11-21)", "cells_in_the_ending": 1, "outer_planes_before_relaxing": "Pd₂Si₂, Pd₃ at 0.6 Å, PdSi at 1.2 Å, Pd₂Si₂ at 2.5 Å", "on_the_relaxed_bare_face": "each element's outermost atom lies at a depth of 0.0 Å for Pd and 0.0 Å for Si", "note": "The lattice lengths are the unstrained crystal's, and the bare levels the strained film's.", "bare_work_function_eV": 5.06}, "fit": "1 cell of Pd₂Si(11-21) on 8 of Cr₂AlC(0001), with [2-1-1-3] along [5-4-10], in 55.3 Å² and 109 atoms; the film is strained by +2.8% and +0.9% in the plane and −1.3% along its normal", "values": {"work_of_separation_J_per_m2": 4.31, "shortest_distance_across_A": 2.38, "contact_potential_eV": 0.34}, "standard_errors": {}, "definitions": {"work_of_separation_J_per_m2": "The energy to part the interface into two relaxed slabs, with the film still strained.", "shortest_distance_across_A": "The shortest distance between an atom of the substrate and one of the film.", "contact_potential_eV": "The film's work function less the substrate's, on the bare faces that join."}, "search": ["the learned potential PET-MAD, with D3's dispersion, relaxed 32 placings of 2 pairs of endings, and has a work of separation of 4.34 J/m² for this one", "Cr₂AlC ends, before relaxing and in one cell of its face, in Cr, C at 1.1 Å, Cr at 2.1 Å", "Pd₂Si ends, before relaxing and in one cell of its face, in Pd₂Si₂, Pd₃ at 0.6 Å, PdSi at 1.2 Å, Pd₂Si₂ at 2.5 Å"], "other_endings": ["in the same DFT with Cr₂AlC ending in Al, Cr at 2.1 Å, which ranks 0.79 J/m² behind: contact potential +0.57 eV and work of separation 3.47 J/m², with a bare work function of 4.49 eV for Cr₂AlC and Si–Al nearest across (its joined cell's furthest atom, of Si, moved 0.82 Å)"], "bonding": "shortest distance across 2.38 Å (Si–Cr, the film's atom first); contacts within 1.17 times their covalent radii and 0.7 Å of both atoms' shortest: Si–Cr 10.9 per nm² at 2.38–2.54 Å, Pd–Cr 29.0 per nm² at 2.62–3.07 Å", "structure": {"cell_A": [[-1.412, 7.338, 0.0], [-7.061, -2.446, 0.0], [0.0, 0.0, 35.84]], "symbols": "Al Cr C Cr Al Cr C Cr Al Cr C Cr Al Cr C Cr Al Cr C Cr Al Cr C Cr Al Cr C Cr Al Cr C Cr Al Cr C Cr Al Cr C Cr Al Cr C Cr Al Cr C Cr Al Cr C Cr Al Cr C Cr Al Cr C Cr Al Cr C Cr Si Pd Pd Pd Pd Pd Pd Si Si Si Pd Pd Pd Pd Pd Pd Si Si Si Pd Pd Pd Pd Pd Pd Si Si Si Pd Pd Pd Pd Pd Pd Si Si Si Pd Pd Pd Pd Pd Pd Si Si", "substrate_atoms": 64, "positions_from_the_learned_potential_A": [[-5.65, 1.64, 6.55], [-4.24, 0.82, 8.73], [-5.65, 0.0, 9.78], [-5.65, 1.63, 10.86], [-4.24, 0.81, 12.97], [-5.64, 1.66, 15.09], [-5.64, -0.0, 16.08], [-4.24, 0.77, 17.17], [-7.07, 4.08, 6.55], [-5.65, 3.26, 8.73], [-7.06, 2.45, 9.78], [-7.06, 4.08, 10.86], [-5.65, 3.26, 12.97], [-7.04, 4.06, 15.09], [-7.05, 2.45, 16.2], [-5.65, 3.26, 17.3], [-2.83, 1.64, 6.55], [-1.41, 0.82, 8.73], [-2.82, 0.0, 9.78], [-2.82, 1.63, 10.86], [-1.43, 0.82, 12.95], [-2.83, 1.63, 15.07], [-2.81, 0.0, 16.12], [-1.41, 0.82, 17.22], [-4.24, 4.08, 6.55], [-2.82, 3.26, 8.73], [-4.24, 2.45, 9.78], [-4.24, 4.08, 10.86], [-2.83, 3.26, 12.97], [-4.26, 4.05, 15.09], [-4.24, 2.44, 16.21], [-2.79, 3.28, 17.17], [-4.24, -0.81, 6.55], [-4.24, 5.71, 8.73], [-5.65, 4.9, 9.78], [-4.24, -0.81, 10.86], [-4.24, 5.7, 12.96], [-4.23, -0.84, 15.06], [-5.66, 4.88, 16.19], [-4.2, 5.7, 17.14], [-7.07, -0.81, 6.55], [-5.65, -1.63, 8.73], [-7.06, -2.44, 9.78], [-7.06, -0.81, 10.86], [-5.65, -1.64, 12.96], [-7.08, -0.81, 15.02], [-0.03, 0.01, 16.08], [-5.72, -1.63, 17.15], [-1.42, 4.08, 6.55], [-7.06, 0.82, 8.73], [-1.41, 2.45, 9.78], [-1.41, 4.08, 10.86], [-7.06, 0.83, 12.96], [-1.38, 4.08, 15.06], [-1.41, 2.43, 16.12], [-7.04, 0.77, 17.16], [-2.83, 6.53, 6.55], [-1.41, 5.71, 8.73], [-2.82, 4.9, 9.78], [-2.82, 6.52, 10.86], [-1.4, 5.71, 12.96], [-2.84, 6.53, 15.02], [-2.82, 4.88, 16.08], [-1.45, 5.76, 17.15], [-7.01, 4.04, 29.26], [-4.96, 2.86, 29.29], [-2.56, 1.48, 28.79], [-6.51, -1.07, 28.84], [-2.33, 6.18, 28.85], [-7.34, 1.72, 28.29], [-5.16, 5.48, 28.29], [-3.05, 3.95, 28.33], [-4.94, 0.66, 28.33], [-1.04, 0.6, 27.15], [-7.36, 4.24, 26.9], [-4.87, 2.8, 26.54], [-1.95, 2.86, 26.47], [-3.46, 0.25, 26.47], [-2.83, 5.55, 26.14], [-6.23, -0.34, 26.14], [-5.5, 5.35, 25.84], [-7.39, 2.08, 25.84], [-3.34, 1.92, 24.72], [-1.15, 0.66, 24.69], [-7.16, 4.13, 24.21], [-4.25, 4.18, 24.17], [-5.75, 1.58, 24.17], [-3.69, -0.44, 23.75], [-1.47, 3.39, 23.76], [-6.34, -0.71, 23.58], [-2.55, 5.83, 23.59], [-5.72, 3.31, 22.43], [-3.53, 2.05, 22.27], [-1.09, 0.55, 21.92], [-6.67, 5.49, 21.77], [-8.08, 2.98, 21.79], [-6.08, 0.88, 21.54], [-3.84, 4.87, 21.54], [-1.48, 2.94, 21.3], [-3.37, -0.17, 21.27], [-7.63, 4.39, 19.23], [-5.67, 3.26, 20.05], [-3.13, 1.81, 19.49], [-7.19, -0.74, 19.5], [-2.97, 6.6, 19.47], [-1.19, 4.29, 19.32], [-4.3, -1.19, 19.31], [-3.71, 4.32, 19.12], [-5.58, 1.03, 19.12]], "relaxed_positions_A": [[-5.65, 1.64, 6.55], [-4.24, 0.82, 8.73], [-5.65, 0.0, 9.78], [-5.65, 1.63, 10.86], [-4.25, 0.82, 12.95], [-5.64, 1.66, 15.06], [-5.65, 0.01, 16.05], [-4.22, 0.73, 17.15], [-7.07, 4.08, 6.55], [-5.65, 3.26, 8.73], [-7.06, 2.45, 9.78], [-7.06, 4.08, 10.86], [-5.65, 3.26, 12.94], [-7.04, 4.07, 15.05], [-7.05, 2.46, 16.16], [-5.66, 3.27, 17.24], [-2.83, 1.64, 6.55], [-1.41, 0.82, 8.73], [-2.82, 0.0, 9.78], [-2.82, 1.63, 10.86], [-1.43, 0.83, 12.93], [-2.85, 1.64, 15.05], [-2.8, 0.0, 16.05], [-1.41, 0.82, 17.13], [-4.24, 4.08, 6.55], [-2.82, 3.26, 8.73], [-4.24, 2.45, 9.78], [-4.24, 4.08, 10.86], [-2.84, 3.27, 12.95], [-4.26, 4.05, 15.06], [-4.23, 2.44, 16.21], [-2.74, 3.29, 17.15], [-4.24, -0.81, 6.55], [-4.24, 5.71, 8.73], [-5.65, 4.9, 9.78], [-4.24, -0.81, 10.86], [-4.25, 5.7, 12.94], [-4.24, -0.84, 15.03], [-5.66, 4.88, 16.16], [-4.21, 5.74, 17.11], [-7.07, -0.81, 6.55], [-5.65, -1.63, 8.73], [-7.06, -2.44, 9.78], [-7.06, -0.81, 10.86], [-5.65, -1.64, 12.94], [-7.06, -0.81, 14.99], [-0.01, 0.01, 16.06], [-5.7, -1.6, 17.12], [-1.42, 4.08, 6.55], [-7.06, 0.82, 8.73], [-1.41, 2.45, 9.78], [-1.41, 4.08, 10.86], [-7.06, 0.83, 12.94], [-1.39, 4.09, 15.03], [-1.4, 2.43, 16.05], [-7.07, 0.78, 17.11], [-2.83, 6.53, 6.55], [-1.41, 5.71, 8.73], [-2.82, 4.9, 9.78], [-2.82, 6.52, 10.86], [-1.41, 5.72, 12.94], [-2.82, 6.52, 14.99], [-2.84, 4.89, 16.05], [-1.47, 5.74, 17.12], [-7.03, 4.06, 29.26], [-4.99, 2.88, 29.29], [-2.59, 1.5, 28.79], [-6.54, -1.05, 28.85], [-2.35, 6.2, 28.85], [-7.36, 1.74, 28.29], [-5.19, 5.5, 28.29], [-3.07, 3.97, 28.33], [-4.97, 0.68, 28.34], [-1.06, 0.62, 27.15], [-7.38, 4.26, 26.9], [-4.89, 2.82, 26.54], [-1.98, 2.88, 26.47], [-3.48, 0.27, 26.48], [-2.85, 5.57, 26.14], [-6.25, -0.32, 26.14], [-5.52, 5.37, 25.84], [-7.41, 2.1, 25.84], [-3.37, 1.94, 24.72], [-1.17, 0.68, 24.69], [-7.18, 4.15, 24.21], [-4.27, 4.2, 24.17], [-5.77, 1.6, 24.17], [-3.73, -0.4, 23.74], [-1.5, 3.42, 23.75], [-6.41, -0.67, 23.55], [-2.61, 5.88, 23.56], [-5.75, 3.33, 22.41], [-3.57, 2.09, 22.28], [-1.12, 0.58, 21.87], [-6.71, 5.53, 21.78], [-8.12, 2.99, 21.79], [-6.12, 0.91, 21.53], [-3.89, 4.94, 21.54], [-1.51, 2.96, 21.28], [-3.42, -0.13, 21.25], [-7.61, 4.38, 19.22], [-5.63, 3.26, 20.0], [-3.09, 1.79, 19.52], [-7.16, -0.75, 19.45], [-2.94, 6.58, 19.42], [-1.08, 4.31, 19.3], [-4.27, -1.24, 19.29], [-3.65, 4.31, 19.12], [-5.55, 1.01, 19.11]], "largest_force_eV_per_A": 0.065}, "run_times": ["structure search with the learned potential PET-MAD and D3 (109 atoms): 127 s on 16 vCPUs (AMD EPYC).", "r²SCAN+rVV10 relaxation of a slab in our DFT code, 5 runs (45 to 109 atoms): 40 to 164 s each on 16 vCPUs (AMD EPYC, Intel Xeon).", "r²SCAN+rVV10 single point of a slab in our DFT code, 5 runs (45 to 109 atoms): 22 to 187 s each on 16 vCPUs (AMD EPYC, Intel Xeon)."]}